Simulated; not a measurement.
{"formula": "Y2Au3Si", "space_group": "Fmmm", "property": "relaxed structure and formation energy", "method": {"name": "r²SCAN", "program": "our DFT code", "known_error": "On alloys and other crystals with few anions or none in our tests, it missed measured formation enthalpies by 0.05 eV per atom and volumes by 1.5% on average. Its competing phases and elements may have used any of our builds. Put on one zero, their energies agreed within 0.13 meV per atom in nine of ten, but about one magnetic run in fifty ended in another state."}, "notes": ["A learned potential took the relaxation's first steps, and DFT finished it. No distortion of lower symmetry was looked for, except any that an order of spins or orbitals brings, so the crystal may be unstable against one.", "The values with spin–orbit coupling rest on a further run, with no atom moved. All the others leave it out. In our tests on six compounds, our DFT code and VASP differed by 0.01 eV per atom on average in the coupling's effect on the formation energy.", "The hull is built from a list of measured and predicted phases of these elements, in the same method. Most of those were relaxed by a learned potential and then loosely by DFT, which in a few left the potential's cell as it was.", "In our tests the cohesive energies of 22 transition metals missed by 0.4 eV per atom on average, and a compound carries its elements' errors in proportion.", "The states at the Fermi level are averaged over about 0.1 eV.", "A label such as Y1 counts that element's sites, in the structure's order.", "The formation energy is relative to hcp Y (ferromagnetic in r²SCAN, unlike the real metal; the moments lower that metal by about 40 meV per Y atom), fcc Au and diamond Si.", "Our list of phases has no other structure of this formula, so none was compared."], "structure": {"cell": {"a": 7.214, "b": 8.973, "c": 15.611}, "sites": [["Y", "8f", 0.25, 0.25, 0.25], ["Y", "8g", 0.2395, 0, 0], ["Au", "8i", 0, 0, 0.176], ["Au", "16m", 0, 0.2366, 0.4128], ["Si", "8i", 0, 0, 0.3351]], "relaxed_in": "r²SCAN", "before_relaxation": {"source": "a guess, made by putting other elements into a known structure and scaling its cell", "space_group": "Fmmm", "cell": {"a": 7.477, "b": 8.819, "c": 15.332}, "sites": [["Y", "8f", 0.25, 0.25, 0.25], ["Y", "8g", 0.2368, 0, 0], ["Au", "8i", 0, 0, 0.1756], ["Au", "16m", 0, 0.2356, 0.4128], ["Si", "8i", 0, 0, 0.3348]]}}, "values": {"formation_energy_eV_per_atom": -0.864, "energy_above_hull_meV_per_atom": 54, "cohesive_energy_eV_per_atom": 4.73, "band_gap_eV": 0.0, "states_at_fermi_level_per_eV_per_atom": 0.58, "unenhanced_sommerfeld_coefficient_mJ_per_K2_per_mol_of_atoms": 1.36, "density_g_per_cm3": 10.47, "volume_Å3_per_atom": 21.05, "magnetic_order": "none", "formation_energy_with_spin_orbit_eV_per_atom": -0.897, "band_gap_with_spin_orbit_eV": 0.0, "states_at_fermi_level_with_spin_orbit_per_eV_per_atom": 0.56, "dimensions_of_bonding": 3, "is_polar": false, "nearest_neighbours_Å": {"Au–Si": 2.45, "Y–Au": 3.1}, "neighbours": {"Y1": "8 Au (4 at 3.10 and 4 at 3.12 Å), 4 Si at 3.17 Å and 2 Y at 3.61 Å", "Y2": "10 Au (4 at 3.15, 4 at 3.23 and 2 at 3.25 Å), 2 Si at 3.19 Å and 1 Y at 3.46 Å", "Au1": "1 Si at 2.48 Å, 2 Au at 2.74 Å and 6 Y (4 at 3.10 and 2 at 3.25 Å)", "Au2": "1 Si at 2.45 Å, 2 Au at 2.72 and 2.74 Å and 6 Y (2 at 3.12, 2 at 3.15 and 2 at 3.23 Å)", "Si": "3 Au (2 at 2.45 and 1 at 2.48 Å) and 6 Y (4 at 3.17 and 2 at 3.19 Å)"}, "lowest_mixture_of_other_formulas": [{"formula": "YAu2", "space_group": "I4/mmm", "share_of_atoms": 0.5, "formation_energy_eV_per_atom": -0.919, "structure_is_from": "the Materials Project"}, {"formula": "YAuSi", "space_group": "P6_3mc", "share_of_atoms": 0.5, "formation_energy_eV_per_atom": -0.918, "structure_is_from": "the Materials Project"}], "energy_above_that_mixture_meV_per_atom": 54}, "notes_on_the_results": {"notes": ["No lower state came from starting with parallel or opposed spins."]}, "run_times": {"relaxation_and_ground_state": ["The learned potential PET-MAD, first guess at the structure, which DFT may not use (12 atoms): 12 s on 4 vCPUs (Intel Xeon).", "Our DFT code, r²SCAN single point, 6 runs (12 atoms): from 11 s (144 k-points, light settings) to 25 s (144 k-points, spin-polarised, light settings) on 4 vCPUs (AMD EPYC), summing to 2.0 min.", "Our DFT code, r²SCAN single point, 5 runs: from 11 s (12 atoms, 384 k-points) to 19 s (24 atoms, 72 k-points, spin-polarised, light settings) on 16 vCPUs (AMD EPYC), summing to 80 s.", "Our DFT code, r²SCAN relaxation (12 atoms, 189 k-points, 5 steps): 12 s on 16 vCPUs (AMD EPYC).", "Our DFT code, r²SCAN single point with band energies (12 atoms, 189 k-points, bands at 193 k-points): 20 s on 16 vCPUs (AMD EPYC).", "Our DFT code, r²SCAN single point with density of states (12 atoms, 75 k-points, 600-point k-mesh for the density of states): 12 s on 16 vCPUs (AMD EPYC).", "Our DFT code, r²SCAN+SOC single point with density of states (12 atoms, 75 k-points, 600-point k-mesh for the density of states): 34 s on 16 vCPUs (AMD EPYC).", "Together these used 51 vCPU-minutes."]}}